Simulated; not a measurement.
{"material": "amorphous Sn₄₅Al₂₈In₂₇ oxide", "nominal_atomic_percent": {"Al": 10.28, "In": 9.91, "O": 63.3, "Sn": 16.51}, "how_its_cells_were_made": "The learned potential PET-MAD-S 1.6 cooled 6 melts of about 99 atoms (starting temperature 3700 to 4100 K) at 81 to 90 K/ps, with its pressure corrected to DFT's, to 45% of their starting temperature, and then to 300 K in a few ps. VASP, in r²SCAN+rVV10 without spin, then relaxed each glass's atoms and volume at 0 K. Springs kept the hot anions from pairing. So fast a quench leaves more disorder than a real glass has, and the composition may really crystallise or unmix.", "cell": "Number 2 of 6. One cell's values scatter about the glass's.", "atoms_in_the_cell": {"Al": 10, "In": 10, "O": 64, "Sn": 17}, "structure": {"method": "A learned potential's quench, last relaxed in r²SCAN+rVV10 by our DFT code.", "cubic_cell_side_angstrom": 10.699, "positions_angstrom": {"Al": [[3.75, 8.63, 7.83], [3.16, 7.91, 4.4], [8.04, 8.52, 4.58], [8.13, 7.23, 7.42], [8.16, 0.74, 3.91], [1.73, 8.37, 1.45], [9.89, 4.7, 8.08], [9.09, 7.04, 10.37], [3.05, 0.74, 7.26], [3.13, 3.79, 1.0]], "In": [[9.37, 1.44, 9.84], [0.39, 1.9, 2.29], [5.71, 9.44, 2.13], [7.46, 4.05, 10.25], [9.23, 9.59, 1.6], [0.23, 1.99, 5.69], [6.09, 1.6, 1.05], [2.55, 6.03, 9.49], [10.03, 5.03, 4.18], [5.96, 6.83, 9.67]], "O": [[5.18, 0.02, 10.45], [10.57, 10.58, 8.7], [1.02, 5.03, 7.87], [4.22, 4.66, 6.33], [9.72, 6.49, 1.4], [1.3, 5.42, 5.03], [7.15, 1.94, 9.94], [7.48, 6.11, 0.37], [8.59, 8.63, 6.39], [4.48, 0.54, 2.2], [1.55, 7.44, 10.67], [4.37, 9.15, 3.81], [7.06, 10.28, 4.85], [2.43, 2.15, 1.86], [2.77, 7.59, 2.61], [9.2, 3.24, 0.42], [4.25, 2.6, 0.23], [1.63, 7.74, 8.04], [9.89, 5.59, 9.7], [3.83, 0.46, 5.62], [9.18, 9.78, 3.91], [5.19, 7.8, 0.97], [7.95, 7.59, 9.11], [4.22, 1.6, 8.31], [5.31, 9.75, 7.57], [1.73, 1.41, 9.93], [6.46, 6.69, 7.35], [6.41, 7.86, 4.96], [1.98, 2.68, 4.56], [9.86, 1.5, 3.87], [3.15, 4.69, 2.57], [1.56, 4.2, 0.01], [6.79, 4.65, 5.35], [9.8, 3.84, 5.89], [2.21, 9.8, 0.46], [2.7, 10.0, 8.25], [0.28, 10.45, 6.03], [1.74, 0.19, 3.44], [0.33, 4.04, 2.57], [4.12, 7.36, 8.94], [3.95, 6.28, 4.41], [7.38, 2.26, 4.48], [8.97, 1.42, 6.5], [3.89, 5.39, 0.34], [10.32, 2.95, 8.63], [5.81, 4.72, 9.22], [9.65, 6.33, 7.07], [8.18, 4.23, 8.04], [3.92, 8.11, 6.14], [0.35, 8.8, 2.41], [6.42, 3.51, 1.54], [9.92, 8.65, 10.49], [1.82, 1.97, 7.1], [8.36, 4.55, 3.01], [1.47, 8.06, 5.08], [10.09, 0.65, 0.93], [5.99, 5.8, 2.99], [7.93, 10.62, 8.65], [6.3, 2.28, 7.24], [7.59, 8.4, 2.39], [4.6, 3.0, 4.02], [3.19, 4.14, 8.76], [7.39, 0.34, 2.22], [8.91, 6.94, 4.16]], "Sn": [[5.32, 9.62, 5.53], [7.89, 6.4, 2.4], [7.89, 3.14, 6.34], [0.89, 6.63, 6.58], [4.87, 3.55, 7.95], [6.51, 3.78, 3.49], [5.54, 6.2, 5.71], [4.28, 6.33, 2.03], [1.58, 3.02, 8.82], [3.27, 0.85, 0.34], [1.06, 9.19, 9.5], [9.28, 10.31, 7.2], [10.47, 4.72, 0.78], [3.35, 1.35, 3.74], [3.04, 4.38, 4.56], [0.46, 9.61, 4.24], [6.07, 0.65, 8.67]]}}, "density": {"method": "The volume that VASP's r²SCAN+rVV10 gave after the learned potential's quench.", "known_error": "It was 4% from the measured density (root mean square) in 45 oxide glasses and dense films.", "g_per_cm3": 6.05}, "thermal_conductivity": {"method": "Calculated by the harmonic theory of Allen and Feldman, in r²SCAN+rVV10 without spin, by our plane-wave PAW DFT code. That relaxed the cell's atoms again at its volume, to 0.003 eV/Å, and found its force constants by perturbation theory, at 500 eV and Γ. They were interpolated to 4×4×4 wavevectors, with the long-ranged forces of the Born charges. A mode's diffusivity sums its couplings to the others by the heat flux, and we gave that sum's delta function a Gaussian's standard deviation of 1.2 meV, which is four spacings of the lower half of the modes. The modes have Bose–Einstein statistics, and the structure is frozen at every temperature. Anharmonicity, the long free paths of sound waves, any electrons' heat and a film's interfaces are left out.", "known_error": "It usually reads low, and it failed its check on films. For about 55 bulk oxide glasses at room temperature, it gave a median 0.8 of the measured value, and 0.65 to 1.1 for eight in ten. About a quarter of those were measured as diffusivities, which we multiplied by our own heat capacities. For 19 oxide and nitride films the median was 0.8 too, but that range was 0.5 to 1.6, and it predicted the changes between one laboratory's films no better than assuming none. In–Zn and In–Ga–Zn oxides read 0.45 to 0.75, and no oxide of Hf or Zr could be checked. Other temperatures are nearly unchecked, and the cold values can be much lower still, as Si₃N₄'s was at 100 K.", "at_300_k_w_per_m_k": 0.814, "along_x_y_and_z_at_300_k_w_per_m_k": [0.85, 0.799, 0.794], "by_temperature_w_per_m_k": {"100 K": 0.416, "150 K": 0.569, "200 K": 0.679, "250 K": 0.758, "300 K": 0.814, "400 K": 0.884, "500 K": 0.923, "600 K": 0.947}}, "dielectric_response": {"method": "Perturbation theory in r²SCAN+rVV10 by our DFT code, on a shifted 2×2×2 mesh, with the ions' part from the harmonic modes at Γ. One soft mode can dominate that part in a cell.", "known_error": "These weren't themselves checked against measurements. In 356 oxide cells both constants were a median 2% above those of a method in VASP, whose static constant erred by about 25% against measured oxides. That one was 1.6 to 1.8 times too high for five of nine films with much La or Zr, and only 0.4 to 0.6 of the four highest measured constants, those of Nb₂O₅, SrTa₂O₆, LaLuO₃ and a bismuth borate.", "electronic_dielectric_constant": 4.04, "static_dielectric_constant": 14.3, "mean_born_charges_e": {"Al": 2.95, "In": 3.35, "O": -2.05, "Sn": 4.02}}, "run_times": ["r²SCAN+rVV10 relaxation, perturbation theory with a field and Allen–Feldman sums in our DFT code (101 atoms): 505 s on 16 vCPUs (AMD EPYC)."]}